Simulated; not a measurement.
{"formula": "KCdAsCl6", "space_group": "P312", "property": "spin–orbit splittings at the band edges", "method": {"name": "r²SCAN with spin–orbit coupling", "program": "dft", "known_error": "In our tests on 11 semiconductors with no atom heavier than tellurium, r²SCAN's split-off energies were typically 5% under the measured ones (in Carrier and Wei, arXiv:cond-mat/0403409), while its gaps are usually too narrow, and its spin splittings have had only one test against measurement (Sakano et al., arXiv:1205.3005)."}, "notes": ["The bands, and so the gap, were made self-consistent with spin–orbit coupling, with no atom moved.", "Coordinates of k are in the reciprocal axes of the conventional cell.", "The remaining notes are on the crystal's structure and ground state.", "The gap of a halide in r²SCAN+rVV10 is typically 25 to 35% too narrow, by our tests."], "structure": {"cell": {"a": 6.651, "c": 6.63}, "sites": [["K", "1a", 0, 0, 0], ["Cd", "1d", "1/3", "2/3", 0.5], ["As", "1f", "2/3", "1/3", 0.5], ["Cl", "6l", 0.3766, 0.0133, 0.2789]], "relaxed_in": "r²SCAN+rVV10", "starting_structure": "a calculated one from the Alexandria database"}, "values": {"r²SCAN_gap_without_the_coupling_eV": 3.75, "r²SCAN_gap_with_the_coupling_eV": 3.65, "valence_top_at": "A", "conduction_bottom_at": "near k = (0.67, −0.33, 0.23)", "valence_spin_splitting_meV": 0, "valence_spin_splitting_coefficient_α_eV_Å": "under 0.05", "conduction_spin_splitting_meV": 170}, "ground_state": {"method": "r²SCAN+rVV10", "program": "dft", "energy_above_hull_meV_per_atom": 65, "magnetic_order": "none"}, "notes_on_the_results": {"notes": ["Without the coupling, neither edge is a threefold level that lies clear of the other bands, so no split-off energy is given.", "Spins at the valence edge: the band's two branches lie within 1 meV of each other. Near A they have no splitting that is linear in k, or one with a coefficient under 0.05 eV Å. The fit gives about 0.020, which is too small to be resolved here.", "Spins at the conduction edge: the band's two branches lie 170 meV apart, with their spins along [0 0 1]. The edge is a valley away from the k-points at which time reversal makes them meet, so it has no linear coefficient. Of such points the band comes nearest to the edge at A, 157 meV higher, near which its branches part by 2αk, with α of 0.24 eV Å across [0 0 1] and 0.16 along it."]}, "run_times": {"this_property": ["r²SCAN single point, 2 runs (9 atoms): 10 s (4×4×4 k-mesh) and 18 s (192 k-points) on 4 vCPUs (Intel Xeon).", "r²SCAN single point with band energies, 3 runs (9 atoms, 4×4×4 k-mesh): from 15 s (bands at 24 k-points) to 23 s (bands at 63 k-points) on 4 vCPUs (Intel Xeon), summing to 57 s.", "r²SCAN+SOC single point with band energies (9 atoms, 4×4×4 k-mesh, with a search for the band edges over many further k-points): 32 s on 16 vCPUs (Intel Xeon).", "Together these used 14 vCPU-minutes."]}}